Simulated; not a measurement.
{"formula": "BiAlO3", "space_group": "Pnma", "property": "phonon spectrum", "method": {"name": "harmonic phonons by finite displacements in r²SCAN", "program": "Our DFT code for the forces and phonopy 4.13 for the interpolation, with our own scripts for the force constants and sums", "known_error": "In our tests of r²SCAN, 11 of 136 crystals with a measured structure had an imaginary mode, and in 7 crystals whose lowest mode was at 20i to 73i cm⁻¹, VASP's lay within 9 cm⁻¹ of it."}, "notes": ["The force constants are from frozen waves at 8 distinct wavevectors, on a superlattice that is at least 10 Å across.", "The LO–TO splitting is from Born charges and ε∞ found by perturbation theory in our DFT code with r²SCAN.", "The zone's boundary is listed only where a wave doubles the cell.", "The dispersion's lines are in the reciprocal axes of the conventional cell, and run from Γ up to the wave that doubles the primitive cell. A point with * is interpolated, which is least sure for the lowest branches, and can make a real mode imaginary. At ζ = 0 the longitudinal modes have their shift for that direction.", "A negative frequency is an imaginary one.", "Wavevectors q are in the reciprocal axes of the conventional cell.", "The vibrations are calculated without spin–orbit coupling, which can shift them with such heavy atoms.", "The remaining notes are on the crystal's structure and ground state.", "With spin–orbit coupling a gap in r²SCAN is usually too narrow, so it needn't be nearer the real one than the gap without."], "caution": "Some of these results are doubtful; see the notes after them.", "structure": {"cell": {"a": 5.383, "b": 7.549, "c": 5.328}, "sites": [["Bi", "4c", 0.0397, 0.25, 0.494], ["Al", "4a", 0, 0, 0], ["O", "4c", 0.4845, 0.25, 0.563], ["O", "8d", 0.2192, 0.5329, 0.7188]], "relaxed_in": "r²SCAN", "starting_structure": "a calculated one from the Alexandria database"}, "values": {"has_imaginary_modes": true, "most_imaginary_frequency_cm-1": -50, "most_imaginary_at": "q = (0, 1/2, 1/2)", "highest_frequency_cm-1": 715, "optical_frequencies_at_gamma_cm-1": [-47, -30, 54, 57, 63, 64, 75, 78, 91, 98, 98, 139, 168, 182, 211, 216, 240, 261, 269, 314, 319, 338, 339, 343, 343, 352, 352, 361, 363, 390, 390, 395, 400, 400, 412, 415, 426, 427, 435, 442, 447, 452, 462, 462, 485, 500, 531, 582, 585, 592, 601, 609, 613, 614, 620, 678, 715], "frequencies_at_zone_boundary_cm-1": {"q = (0, 1/2, 1/2)": [-50, -50, 60, 60, 64, 64, 80, 80, 88, 88, 96, 96, 120, 120, 175, 175, 214, 214, 232, 232, 275, 275, 285, 285, 335, 335, 338, 338, 367, 367, 369, 369, 378, 378, 392, 392, 427, 427, 427, 427, 440, 440, 443, 443, 521, 521, 525, 525, 538, 538, 538, 538, 561, 561, 572, 572, 697, 697, 700, 700], "q = (1/2, 0, 0)": [29, 29, 46, 46, 69, 69, 77, 77, 94, 94, 110, 110, 155, 155, 187, 187, 219, 219, 226, 226, 287, 287, 295, 295, 332, 332, 336, 336, 344, 344, 380, 380, 405, 405, 410, 410, 415, 415, 433, 433, 436, 436, 442, 442, 492, 492, 527, 527, 538, 538, 555, 555, 571, 571, 600, 600, 670, 670, 697, 697], "q = (1/2, 0, 1/2)": [34, 34, 50, 50, 52, 52, 66, 66, 76, 76, 122, 122, 197, 197, 212, 212, 220, 220, 275, 275, 290, 290, 303, 303, 304, 304, 335, 335, 343, 343, 367, 367, 369, 369, 374, 374, 401, 401, 409, 409, 444, 444, 480, 480, 490, 490, 531, 531, 571, 571, 594, 594, 606, 606, 616, 616, 619, 619, 681, 681], "q = (1/2, 1/2, 1/2)": [34, 34, 34, 34, 58, 58, 58, 58, 115, 115, 115, 115, 177, 177, 177, 177, 258, 258, 258, 258, 281, 281, 281, 281, 330, 330, 330, 330, 344, 344, 344, 344, 387, 387, 387, 387, 426, 426, 426, 426, 448, 448, 448, 448, 512, 512, 512, 512, 576, 576, 576, 576, 587, 587, 587, 587, 672, 672, 672, 672], "q = (0, 0, 1/2)": [36, 36, 40, 40, 64, 64, 83, 83, 92, 92, 96, 96, 126, 126, 199, 199, 219, 219, 230, 230, 264, 264, 296, 296, 317, 317, 328, 328, 355, 355, 382, 382, 395, 395, 396, 396, 424, 424, 433, 433, 434, 434, 441, 441, 486, 486, 519, 519, 531, 531, 560, 560, 582, 582, 600, 600, 674, 674, 701, 701], "q = (0, 1/2, 0)": [37, 37, 52, 52, 60, 60, 80, 80, 92, 92, 109, 109, 143, 143, 150, 150, 183, 183, 249, 249, 276, 276, 303, 303, 309, 309, 349, 349, 351, 351, 387, 387, 392, 392, 404, 404, 410, 410, 423, 423, 440, 440, 465, 465, 472, 472, 500, 500, 514, 514, 576, 576, 589, 589, 605, 605, 660, 660, 707, 707], "q = (1/2, 1/2, 0)": [50, 50, 50, 50, 66, 66, 66, 66, 103, 103, 103, 103, 171, 171, 171, 171, 206, 206, 206, 206, 307, 307, 307, 307, 340, 340, 340, 340, 372, 372, 372, 372, 381, 381, 381, 381, 433, 433, 433, 433, 440, 440, 440, 440, 534, 534, 534, 534, 537, 537, 537, 537, 553, 553, 553, 553, 696, 696, 696, 696]}, "dispersion_cm-1": {"(ζ, 0, 0)": {"ζ = 0": [-47, -30, 0, 0, 0, 54, 57, 63, 64, 75, 91, 92, 98, 139, 168, 182, 211, 216, 240, 242, 261, 269, 317, 319, 338, 339, 343, 343, 352, 352, 362, 363, 390, 395, 400, 400, 412, 415, 426, 427, 435, 442, 447, 452, 462, 462, 484, 500, 531, 560, 582, 585, 601, 609, 613, 614, 620, 661, 678, 715], "ζ = 1/4*": [-15, -6, 42, 47, 57, 68, 72, 78, 85, 90, 91, 96, 105, 129, 185, 192, 208, 209, 255, 268, 280, 280, 283, 283, 327, 327, 331, 345, 350, 362, 362, 383, 394, 399, 400, 413, 415, 420, 428, 429, 436, 450, 456, 463, 466, 468, 486, 489, 543, 556, 566, 576, 594, 595, 596, 607, 660, 664, 676, 712], "ζ = 1/2": [29, 29, 46, 46, 69, 69, 77, 77, 94, 94, 110, 110, 155, 155, 187, 187, 219, 219, 226, 226, 287, 287, 295, 295, 332, 332, 336, 336, 344, 344, 380, 380, 405, 405, 410, 410, 415, 415, 433, 433, 436, 436, 442, 442, 492, 492, 527, 527, 538, 538, 555, 555, 571, 571, 600, 600, 670, 670, 697, 697]}, "(0, ζ, 0)": {"ζ = 0": [-47, 0, 0, 0, 54, 57, 63, 64, 75, 78, 91, 98, 98, 139, 168, 182, 211, 216, 238, 244, 261, 269, 314, 319, 338, 339, 343, 343, 352, 352, 361, 363, 390, 390, 400, 400, 412, 415, 426, 427, 435, 442, 447, 451, 462, 462, 485, 500, 531, 565, 582, 585, 592, 601, 613, 614, 620, 671, 678, 715], "ζ = 1/4*": [-12, 37, 51, 57, 60, 60, 62, 64, 76, 84, 96, 97, 105, 138, 168, 175, 192, 216, 228, 251, 259, 282, 307, 314, 321, 327, 342, 344, 351, 354, 367, 380, 389, 396, 396, 398, 417, 417, 421, 436, 443, 444, 445, 459, 465, 466, 482, 498, 522, 559, 568, 586, 591, 593, 600, 610, 642, 668, 691, 714], "ζ = 1/2": [37, 37, 52, 52, 60, 60, 80, 80, 92, 92, 109, 109, 143, 143, 150, 150, 183, 183, 249, 249, 276, 276, 303, 303, 309, 309, 349, 349, 351, 351, 387, 387, 392, 392, 404, 404, 410, 410, 423, 423, 440, 440, 465, 465, 472, 472, 500, 500, 514, 514, 576, 576, 589, 589, 605, 605, 660, 660, 707, 707]}, "(0, 0, ζ)": {"ζ = 0": [-30, 0, 0, 0, 54, 57, 63, 64, 75, 78, 88, 98, 98, 139, 168, 182, 211, 216, 240, 240, 261, 269, 314, 319, 338, 339, 343, 343, 352, 361, 362, 363, 390, 390, 395, 400, 409, 412, 426, 427, 435, 442, 447, 452, 461, 462, 485, 500, 531, 582, 582, 585, 592, 601, 609, 614, 620, 671, 678, 715], "ζ = 1/4*": [-9, 40, 49, 50, 52, 66, 68, 84, 87, 88, 92, 107, 107, 128, 158, 179, 229, 238, 239, 255, 259, 262, 281, 292, 320, 326, 330, 336, 347, 372, 383, 384, 387, 396, 406, 406, 407, 408, 416, 440, 443, 444, 446, 453, 462, 465, 480, 516, 541, 558, 568, 577, 585, 592, 597, 606, 666, 671, 678, 713], "ζ = 1/2": [36, 36, 40, 40, 64, 64, 83, 83, 92, 92, 96, 96, 126, 126, 199, 199, 219, 219, 230, 230, 264, 264, 296, 296, 317, 317, 328, 328, 355, 355, 382, 382, 395, 395, 396, 396, 424, 424, 433, 433, 434, 434, 441, 441, 486, 486, 519, 519, 531, 531, 560, 560, 582, 582, 600, 600, 674, 674, 701, 701]}}, "density_of_states": {"bin_width_cm-1": 40, "percent_of_modes": [3, 10, 7, 2, 4, 5, 5, 7, 7, 9, 9, 7, 3, 5, 9, 1, 3, 4], "percent_imaginary": 0.5}, "mean_frequency_cm-1": null, "zero_point_energy_meV_per_atom": null, "vibrational_entropy_J_per_K_mol_atoms": null, "isochoric_heat_capacity_J_per_K_mol_atoms": null}, "ground_state": {"method": "r²SCAN", "program": "our DFT code", "energy_above_hull_meV_per_atom": 73, "magnetic_order": "none"}, "notes_on_the_results": {"notes": ["There are imaginary modes at 2 of the 8 wavevectors that were calculated. The lowest calculated mode is 50i cm⁻¹ at q = (0, 1/2, 1/2). It has 68% of its kinetic energy on Bi and 31% on O. O moves furthest. So the crystal would distort at 0 K, unless zero-point motion prevents it. Heat can make such a structure stable, which harmonic phonons can't show.", "The optical frequencies at Γ are without the shift of the longitudinal modes, which takes none above the highest.", "The sums over the modes don't count as values, since they need every mode to be real. With every imaginary mode, which is 0.5% of all, taken as a real one of the same size, the sums over the zone give a mean frequency of 345 cm⁻¹, a zero-point energy of 64.1 meV per atom, and at 298 K an entropy of 21.9 and a heat capacity of 19.3 J/(K·mol of atoms).", "The remaining notes are on the crystal's structure and ground state.", "Another structure of this formula, one built by analogy with a form of BiGaO₃, in space group Pcca, lies 27 meV per atom below the crystal.", "Another structure of this formula, a measured one (COD 4002369) in space group R3c, lies 20 meV per atom below the crystal.", "Without spin–orbit coupling, a wide gap in r²SCAN of an oxide of Bi is typically within about 10% of the measured edge of absorption."]}, "run_times": {"this_property": ["Our DFT code, r²SCAN single point, 21 runs (20 atoms, 64 k-points): 16 to 45 s each on 4 vCPUs (Intel Xeon), summing to 12 min.", "Our DFT code, r²SCAN single point, 60 runs (40 atoms, 32 k-points): 13 to 47 s each on 16 vCPUs, summing to 24 min.", "Our DFT code, r²SCAN DFPT permittivity and Born charges with their ground state (20 atoms, 54 k-points, further k-points of its own for the field's response): 27 s on 16 vCPUs (Intel Xeon).", "phonopy, phonon spectrum and thermal properties from given force constants (20 atoms): 10 s on 4 vCPUs (Intel Xeon).", "phonopy, phonon density of states from given force constants (20 atoms): 2 s on 4 vCPUs (Intel Xeon).", "phonopy, phonon dispersion from given force constants (20 atoms): 2 s on 4 vCPUs (Intel Xeon).", "Together these used 7.2 vCPU-hours."]}}